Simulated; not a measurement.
{"formula": "BaPt3Ge2", "space_group": "C2/m", "property": "electric field gradients and quadrupole couplings", "method": {"name": "r²SCAN", "program": "dft", "known_error": "These runs use's own PAW data, which differ from the ground state's."}, "notes": ["The gradients are for atoms at rest. Vzz is the tensor's principal value of largest size. A coupling is the size of eQVzz/h, for the isotope's tabulated quadrupole moment Q (Stone, IAEA, INDC(NDS)-0833, 2021). A site's number counts its element's sites in the structure's order.", "Spin–orbit coupling is left out, which can move the gradients at and beside Pt. In our tests it moved some heavy elements' by next to nothing, and Bi's in Bi₂Se₃ by over half."], "caution": "Some of these results are doubtful; see the notes after them.", "structure": {"cell": {"a": 15.486, "b": 4.227, "c": 8.051, "beta": 112.78}, "sites": [["Ba", "4i", 0.1611, 0, 0.0773], ["Pt", "4i", 0.0292, 0, 0.3462], ["Pt", "4i", 0.3202, 0, 0.5757], ["Pt", "4i", 0.3964, 0, 0.3055], ["Ge", "4i", 0.172, 0, 0.6285], ["Ge", "4i", 0.4811, 0, 0.8215]], "relaxed_in": "r²SCAN", "starting_structure": "a calculated one from the Alexandria database"}, "values": {"sites": {"Ba": {"Vzz_1e21_V_per_m2": -11.2, "asymmetry": 0.1, "isotope": "137Ba", "quadrupole_coupling_size_MHz": 64.0, "highest_NQR_line_MHz": 32.1}, "Pt1": {"Vzz_1e21_V_per_m2": 10.0, "asymmetry": 0.1, "Vzz_axis": "towards a neighbouring Ge"}, "Pt2": {"Vzz_1e21_V_per_m2": -5.53, "asymmetry": 0.47, "Vzz_axis": "at 20° to its shortest bond (to Ge)"}, "Pt3": {"Vzz_1e21_V_per_m2": 12.0, "asymmetry": 0.72, "Vzz_axis": "at 82° to its shortest bond (to Ge)"}, "Ge1": {"Vzz_1e21_V_per_m2": 5.63, "asymmetry": 0.34, "isotope": "73Ge", "quadrupole_coupling_size_MHz": 26.7, "highest_NQR_line_MHz": 4.41}, "Ge2": {"Vzz_1e21_V_per_m2": 4.73, "asymmetry": 0.64, "isotope": "73Ge", "quadrupole_coupling_size_MHz": 22.4, "highest_NQR_line_MHz": 3.61}}}, "ground_state": {"method": "r²SCAN", "program": "dft", "energy_above_hull_meV_per_atom": 72, "magnetic_order": "none"}, "notes_on_the_results": {"notes": ["By Löwdin's projections in the DFT code, Pt1's d orbitals hold 9.02 electrons, and dxy + dx²−y² − (dxz + dyz)/2 − dz² is +0.08, with z along the axis of Vzz; Pt2's d orbitals hold 9.02 electrons, and dxy + dx²−y² − (dxz + dyz)/2 − dz² is +0.05, with z along the axis of Vzz; Pt3's d orbitals hold 9.01 electrons, and dxy + dx²−y² − (dxz + dyz)/2 − dz² is −0.20, with z along the axis of Vzz. These counts move charge from anions to cations, so they compare only between sites with like neighbours, and to about 0.03 electron. A positive imbalance makes Vzz more positive, but uneven p orbitals, which aren't counted, often outweigh it.", "The gradient at Pt1, Pt2 and Pt3 is what is left of large parts that cancel.", "At Ba, Ge1 and Ge2, a coarser mesh of k-points may change the gradient by up to a quarter, or by 0.04 × 10²¹ V/m² where it is small.", "We haven't compared a gradient at Pt1, Pt2 and Pt3 with measurement, so the known error doesn't cover it."]}, "run_times": {"this_property": ["r²SCAN single point with electric field gradients (12 atoms, 864 k-points): 1.8 min on 16 vCPUs (Intel Xeon).", "r²SCAN single point with electric field gradients on a coarser k-mesh as a check (12 atoms, 432 k-points): 60 s on 4 vCPUs (Intel Xeon).", "r²SCAN single point (12 atoms, 432 k-points): 36 s on 16 vCPUs (Intel Xeon).", "Together these used 42 vCPU-minutes."]}}